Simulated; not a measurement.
{"material": "amorphous Sb₃₄Ge₁₂Se₅₄", "family": "infrared chalcogenide glasses", "design": {"base": "Se", "second": "Sb", "second_percent": 34, "third": "Ge", "third_percent": 12, "fourth": null, "fourth_percent": 0}, "nominal_atomic_percent": {"Ge": 12.0, "Sb": 34.0, "Se": 54.0}, "method": "A learned potential (a NEP) cooled 6 melts of about 100 atoms (starting temperature 1200 K) at 0.7 K/ps, under 0.3 GPa, and another, PET-MAD, annealed them. r²SCAN+rVV10 then relaxed each glass's atoms and volume at 0 K. The melts were cooled under a load, which was chosen to bring six trial glasses near their measured densities. So fast a quench leaves more disorder than a real glass has, and the composition may really crystallise or unmix. VASP then calculated the cells in r²SCAN+rVV10 at one k-point, without spin. A learned potential proposes how the ions follow a strain or a field, and directions in which it slides are pinned. That can leave one cell's modulus a fifth too high. The moduli are Voigt's averages, an upper bound. Neighbours are counted within 0.4 Å of the sum of their covalent radii but not across four-membered rings, and their means are over the atoms. The mean bond length averages each kind of bond's median. The formation energy is from the elements' crystals and molecules, with no correction. The electrons' responses are plain r²SCAN's. The spectrum is of independent electrons on a finer mesh, with the empty bands raised by HSE06's shift. Tauc's line is fitted where α is 100,000 to 400,000 per cm. The index is at 1550 nm, from that spectrum alone. The index leaves out the defects' absorption, below the Tauc gap or under 0.25 eV in r²SCAN. A nearly gapless cell's index can be a fifth from the others'.", "check_against_measurements": {"summary": "Against measurements on chalcogenide films and glasses, this method's mean error, and its root-mean-square error in a change, were: density 3% low and 4% (32 cases, and 1 with no value); Young's modulus 14% low and 20% (32 cases); index 7% high and 11% (18 cases); dielectric constant κ 4% high and 24% (8 cases, and 2 with no value); Tauc gap 22% low and 29% (27 cases). Over amorphous materials of all sorts, they were 1% high and 2% for 50 bond lengths, and 1% high and 13% for 53 coordination numbers. Between like materials the Tauc gap did no better than predicting no change. There were too few cases to judge dielectric constant κ. No formation energy or thermal conductivity was compared.", "properties": {"density": {"bar": "met", "least_change_taken_as_resolved": "10%"}, "Young's modulus": {"bar": "missed, with an error in a change of 20%, against a bar of 13% and 44% for predicting no change", "least_change_taken_as_resolved": "22%"}, "refractive index": {"bar": "missed, with an error in a change of 11%, against a bar of 3.5% and 22% for predicting no change", "least_change_taken_as_resolved": "13%"}, "mean bond length": {"bar": "missed, with an error in a change of 2.7% among films, against a bar of 2% and 22% for predicting no change", "least_change_taken_as_resolved": "4%"}, "mean coordination number": {"bar": "missed, with an error in a change of 13% (15% among films), against a bar of 10% and 69% for predicting no change", "least_change_taken_as_resolved": "17%"}}, "failed": {"Tauc gap, between like materials": "an error in a change of 29%, against a bar of 9% and 24% for predicting no change"}}, "remarks": ["Tauc's line is fitted to the cells' mean r²SCAN spectrum of independent electrons, raised by that much, where α is 100,000 to 400,000 cm⁻¹."], "density_g_per_cm3": {"mean": 5.088, "standard_error": 0.03, "cells": 6}, "youngs_modulus_gpa": {"mean": 20.685, "standard_error": 1.071, "cells": 6}, "refractive_index": {"mean": 3.426, "standard_error": 0.067, "cells": 4}, "static_dielectric_constant": {"mean": 22.819, "standard_error": 0.835, "cells": 3}, "tauc_gap_ev": {"mean": 1.118, "standard_error": 0.083, "cells": 4}, "mean_coordination": {"mean": 2.703, "standard_error": 0.022, "cells": 6}, "mean_bond_length_angstrom": {"mean": 2.607, "standard_error": 0.002, "cells": 6}, "formation_energy_ev_per_atom": {"mean": -0.148, "standard_error": 0.003, "cells": 6}, "neighbours": {"Ge": {"Ge": {"number": 0.25, "median_distance_angstrom": 2.536}, "Sb": {"number": 0.292, "median_distance_angstrom": 2.696}, "Se": {"number": 3.181, "median_distance_angstrom": 2.401}}, "Sb": {"Ge": {"number": 0.103, "median_distance_angstrom": 2.696}, "Sb": {"number": 0.765, "median_distance_angstrom": 2.934}, "Se": {"number": 2.324, "median_distance_angstrom": 2.65}}, "Se": {"Ge": {"number": 0.707, "median_distance_angstrom": 2.401}, "Sb": {"number": 1.463, "median_distance_angstrom": 2.65}}}, "spectrum": {"note": "Near and below the gap it includes the defect states that so fast a quench leaves.", "photon_energy_ev": [0.1, 0.6, 1.1, 1.6, 2.1, 2.6, 3.1, 3.6, 4.1], "epsilon_2": [0.0, 0.447, 0.667, 3.603, 6.908, 10.462, 13.04, 13.665, 12.992]}, "notes_on_the_results": {"remarks": ["Cell 2 gave no response to a field. Its Born charges missed their sum rule by over 0.1 e an atom, as a stalled run's can, and it is left out.", "HSE06's highest filled and lowest empty levels at Γ, which may be a defect's, lie 1.30, 0.68, 0.59, 1.44 eV apart in the cells. It puts the six levels on each side of the gap 0.36 eV further apart, on average, than r²SCAN does.", "The cells' own indices are 3.444, 3.557, 3.462, 3.233, and those cells' mean density is 5.106 g/cm³."]}, "run_times": ["melt and quench on a learned NEP in LAMMPS, and an anneal on PET-MAD-S 1.6, 6 runs (100 atoms): 681 to 696 s each on 4 vCPUs (Intel Xeon).", "r²SCAN+rVV10 relaxation in VASP, 6 runs (100 atoms): 671 to 1,450 s each on 16 vCPUs (AMD EPYC, Intel Xeon).", "r²SCAN response to a field in VASP, 4 runs (100 atoms): 2,290 to 5,908 s each on 16 vCPUs (AMD EPYC, Intel Xeon).", "r²SCAN+rVV10 force constants in VASP, 3 runs (100 atoms): 483 to 541 s each on 16 vCPUs (AMD EPYC, Intel Xeon).", "r²SCAN+rVV10 elastic constants in VASP, 6 runs (100 atoms): 684 to 1,117 s each on 16 vCPUs (AMD EPYC, Intel Xeon).", "HSE06 levels in VASP, 4 runs (100 atoms): 146 to 327 s each on 16 vCPUs (AMD EPYC, Intel Xeon).", "r²SCAN optical spectrum in VASP, 4 runs (100 atoms): 395 to 557 s each on 16 vCPUs (AMD EPYC, Intel Xeon)."]}